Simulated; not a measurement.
{"material": "ZnO with Na on 8.33% of the cation sites and B on 8.33% of the cation sites, stress-free", "series": ["ZnO with n Na on cation sites and n B on cation sites, in a cell of 48 formula units, stress-free: the number n changes", "ZnO with 4 Na on cation sites and 4 X on cation sites, in a cell of 48 formula units, stress-free: the element X changes"], "method": "Plane-wave PAW DFT in our DFT code, with static nuclei, in a neutral periodic cell of 48 formula units, Zn40Na4B4O48. Structures were searched with the learned potential PET-MAD, which also proposed the steps, and relaxed on r²SCAN+rVV10's forces at the k-point (¼, ¼, ¼). Values in r²SCAN, PBEsol and LDA are each relaxed again in that functional, on its own lattice, and HSE06's are single points on the r²SCAN+rVV10 structures. Energies, gaps and charges are taken on four k-points that include Γ, after a search for lower electronic states, which also tries spin in the main method, and in the others if the gap is narrow. A gap is between the last filled and the first empty level there, a defect's included. The smooth cutoff is centred at 570 eV, or 510 eV in HSE06. The cell's size and c/a are free, and it keeps its hexagonal shape. The cations are in one fixed quasi-random arrangement. Coordinations are Hoppe's effective ones, with their weighted bond lengths. The dopants' and vacancies' sites aren't searched again in the reversed state, so it can differ in energy. Uniform reversal is a climbing elastic band on which the columns of atoms along c are held in step. The atoms are otherwise free. A barrier is its top over the starting state. That top wasn't tested for a second unstable direction, so a lower way may lie beside it. The polarisation is half the charge that a reversal moves along c, by Berry phases. Those phases, and the images' and the reversed state's energies, are at (¼, ¼, ¼). The steepest slope is the field along c at which the band's own path would run downhill throughout. Nothing is relaxed in a field, so it only estimates the intrinsic coercive field. Real films switch by nuclei and moving walls, at lower fields. The free path holds no atoms, and its barrier depends on the cell's size. It was searched with PET-MAD, on which its way between the saddles rests. The other methods have only the saddle that is highest in the main one.", "known_errors": ["The checks against measurements give mean differences, for r²SCAN+rVV10 unless another method is named. Our marks were set beforehand. A value's is in brackets, and changes between compositions or stresses have to be within 50% of their size, with 80% going the right way.", "The polarisation, against the remanent one of AlScN, AlBN, AlYN, AlGdN, GaScN and ZnMgO films: 7% off on 15 values (mark 10%); the changes are 37% off; 6 of 6 go the right way. This met our marks.", "The steepest slope of a uniform reversal's energy against its polarisation, in stress-free cells, against alloy films' coercive fields: 4.0 times as large on 9 values (mark 50%). This missed our marks. In clamped AlScN it's 6 times. Films switch by nuclei and moving walls.", "That slope's relative changes, against those of coercive fields: the changes are 39% off; 12 of 14 go the right way. This met our marks.", "Barriers have no measured values. Other dopants weren't checked, nor the effects of vacancies.", "VASP's r²SCAN+rVV10 differs by 1% on 6 barriers (of 228 meV per formula unit on average).", "In undoped crystals, on 24 barriers (of 409 meV per formula unit on average), the differences from the RPA are 3% for r²SCAN+rVV10, 4% for r²SCAN, 8% for PBEsol, 4% for LDA and 2% for HSE06.", "The free path is searched twice, the second time harder, and the lower sound one is kept. ", "Our DFT code warns that the Berry phases' mesh is coarse, but 2×2×4 k-points changed 7 polarisations by 0.2% at most.", "Another quasi-random arrangement of the dopants changed 12 uniform barriers by 4% on average, and 19 meV per formula unit at most."], "starting_state": {"r²SCAN+rVV10": {"a_A": 3.231, "c_A": 5.114, "c_over_a": 1.583, "mean_u": 0.3791, "least_and_most_buckling_of_a_column_A": [0.32, 0.89], "volume_per_cation_site_A3": 23.12, "by_element": {"Zn": {"coordination": 3.8, "bond_A": 1.961, "bader_charge_e": 1.29}, "Na": {"coordination": 4.0, "bond_A": 2.19, "bader_charge_e": 0.86}, "B": {"coordination": 3.2, "bond_A": 1.421, "bader_charge_e": 2.41}, "O": {"coordination": 3.1, "bond_A": 1.816, "bader_charge_e": -1.35}}}, "gap_eV": {"r²SCAN+rVV10": 1.27, "HSE06": 2.57}}, "uniform_reversal": {"by the layered hexagonal structure": {"motion": "Each buckled layer flattens, and buckles the other way.", "barrier_meV_per_formula_unit": {"r²SCAN+rVV10": 155.7, "r²SCAN": 166.5, "PBEsol": 163.5, "LDA": 161.6, "HSE06": 182.2}, "polarisation_uC_per_cm2": {"r²SCAN+rVV10": 86.6, "r²SCAN": 86.0, "PBEsol": 86.7, "LDA": 89.6}, "steepest_slope_as_a_field_there_and_back_MV_per_cm": {"r²SCAN+rVV10": [21.9, 21.4], "r²SCAN": [23.7, 22.4], "PBEsol": [18.2, 22.5], "LDA": [18.7, 23.0]}, "reversed_state's_energy_meV_per_formula_unit": {"r²SCAN+rVV10": 1.1, "r²SCAN": 2.7, "PBEsol": 3.0, "LDA": 0.9}, "r²SCAN+rVV10": {"anions'_mean_travel_against_the_cations_A": 1.234, "effective_charge_of_an_anion_over_that_travel_e": -2.02, "images": {"charge_switched_uC_per_cm2": [0.0, 4.5, 10.6, 17.8, 27.0, 39.8, 54.6, 70.7, 85.6, 107.1, 126.4, 141.7, 153.1, 161.7, 168.0, 173.1], "energy_meV_per_formula_unit": [0.0, 5.2, 18.7, 41.7, 64.8, 91.4, 120.4, 143.5, 155.8, 141.4, 118.8, 84.3, 53.1, 26.9, 8.6, 1.1], "largest_force_left_eV_per_A": 0.08}}, "top": {"r²SCAN+rVV10": {"a_A": 3.416, "c_A": 4.382, "c_over_a": 1.283, "mean_u": 0.4989, "least_and_most_buckling_of_a_column_A": [-0.05, 0.2], "volume_per_cation_site_A3": 22.14, "by_element": {"Zn": {"coordination": 4.3, "bond_A": 2.016, "bader_charge_e": 1.3}, "Na": {"coordination": 4.8, "bond_A": 2.188, "bader_charge_e": 0.85}, "B": {"coordination": 3.1, "bond_A": 1.434, "bader_charge_e": 2.39}, "O": {"coordination": 3.5, "bond_A": 1.871, "bader_charge_e": -1.36}}}, "gap_eV": {"r²SCAN+rVV10": 0.97, "HSE06": 2.21}}}}, "lowest_free_path_found": {"search": "PET-MAD relaxed 10 paths, towards 1 reversed state. The one that was kept, by its r²SCAN+rVV10 top, began as the route by the layered hexagonal structure, taken by single columns. It has 20 high summits in PET-MAD, of which r²SCAN+rVV10 refined 1.", "barrier_meV_per_formula_unit": {"r²SCAN+rVV10": 73.5, "r²SCAN": 67.8, "PBEsol": 66.4, "LDA": 75.1, "HSE06": 63.6}, "r²SCAN+rVV10": {"barrier_eV_per_cell": 3.53, "barrier_over_the_lowest_uniform_one": 0.47, "columns_at_the_top": {"under a fifth of the way": 3, "on their way": 2, "over four fifths of the way": 19}}, "top": {"r²SCAN+rVV10": {"a_A": 3.242, "c_A": 5.212, "c_over_a": 1.608, "mean_u": 0.5705, "least_and_most_buckling_of_a_column_A": [-0.87, 0.89], "volume_per_cation_site_A3": 23.72, "by_element": {"Zn": {"coordination": 3.8, "bond_A": 1.955, "bader_charge_e": 1.29}, "Na": {"coordination": 3.9, "bond_A": 2.193, "bader_charge_e": 0.86}, "B": {"coordination": 2.9, "bond_A": 1.391, "bader_charge_e": 2.4}, "O": {"coordination": 3.1, "bond_A": 1.822, "bader_charge_e": -1.34}}}, "gap_eV": {"r²SCAN+rVV10": 1.12, "HSE06": 2.4}}}, "changes": {"from": "ZnO, stress-free", "the barrier to uniform reversal by the layered hexagonal structure, in meV per formula unit": {"r²SCAN+rVV10": 48.1, "r²SCAN": 47.7, "PBEsol": 41.8, "LDA": 37.2, "HSE06": 51.0, "methods_agree_on_the_sign": "yes"}, "the barrier on the lowest free path found, in meV per formula unit": {"r²SCAN+rVV10": 6.6, "r²SCAN": 5.9, "PBEsol": 6.6, "LDA": 7.9, "HSE06": 7.9, "methods_agree_on_the_sign": "yes"}, "the polarisation that reverses by the layered hexagonal structure, in μC/cm²": {"r²SCAN+rVV10": 1.2, "r²SCAN": 1.1, "PBEsol": 1.1, "LDA": 1.3, "methods_agree_on_the_sign": "yes"}}, "r²SCAN+rVV10_structure_at_the_top_by_the_layered_hexagonal_structure": {"cell_A": [[10.248, 0.0, 0.0], [0.0, 11.833, 0.0], [0.0, 0.0, 8.764]], "fractional_positions": {"Zn": "0.0071 0.9981 0.9738; 0.1805 0.2472 0.9674; 0.0247 0.1661 0.2215; 0.1827 0.4141 0.2175; 0.0035 0.9968 0.4663; 0.1819 0.2586 0.4708; 0.0099 0.1645 0.7179; 0.1647 0.4113 0.7195; 0.9999 0.4955 0.9745; 0.1571 0.7460 0.9646; 0.9451 0.6429 0.2210; 0.1777 0.9187 0.2276; 0.0137 0.4992 0.4653; 0.1642 0.7324 0.4772; 0.9829 0.6642 0.7178; 0.1672 0.9139 0.7126; 0.3378 0.9966 0.9727; 0.5015 0.2663 0.9649; 0.3533 0.1665 0.2286; 0.4858 0.4453 0.2219; 0.4997 0.2720 0.4779; 0.3453 0.1606 0.7123; 0.3339 0.5077 0.9263; 0.4914 0.7448 0.9631; 0.5092 0.9112 0.2199; 0.4919 0.7389 0.4745; 0.5058 0.9186 0.7186; 0.8470 0.2565 0.9811; 0.6569 0.1806 0.2179; 0.6637 0.0065 0.4665; 0.8422 0.2505 0.4590; 0.6730 0.1729 0.7248; 0.8375 0.4108 0.7160; 0.6690 0.5041 0.9868; 0.8175 0.7509 0.9694; 0.8276 0.9307 0.2150; 0.6680 0.5090 0.4535; 0.8182 0.7563 0.4705; 0.6639 0.6674 0.7198; 0.8330 0.9219 0.7252", "Na": "0.3361 0.9961 0.4687; 0.5095 0.4273 0.7151; 0.3242 0.6792 0.7262; 0.6656 0.0114 0.9716", "B": "0.2842 0.6390 0.2138; 0.3319 0.5082 0.5161; 0.8792 0.3969 0.2276; 0.6456 0.6725 0.2222", "O": "0.0058 0.0048 0.2229; 0.1855 0.2535 0.2210; 0.0114 0.1724 0.4722; 0.2022 0.4395 0.4626; 0.0017 0.0000 0.7178; 0.1740 0.2497 0.7181; 0.0094 0.1683 0.9678; 0.1679 0.4190 0.9657; 0.0000 0.4674 0.2319; 0.2073 0.7248 0.2292; 0.9862 0.6623 0.4379; 0.1554 0.8956 0.4541; 0.9982 0.4980 0.7094; 0.1365 0.7521 0.7163; 0.9897 0.6598 0.0023; 0.1663 0.9079 0.9875; 0.3408 0.0032 0.2116; 0.5006 0.2779 0.2302; 0.3435 0.1796 0.4722; 0.4541 0.4493 0.4640; 0.3304 0.9955 0.7331; 0.5079 0.2469 0.7160; 0.3460 0.1698 0.9704; 0.4948 0.4325 0.9847; 0.3150 0.5324 0.2062; 0.5335 0.7366 0.2228; 0.3267 0.6284 0.4671; 0.5148 0.9021 0.4590; 0.3191 0.4991 0.6899; 0.5049 0.7577 0.7171; 0.3224 0.6657 0.9706; 0.4953 0.9057 0.9805; 0.6658 0.0164 0.2300; 0.8783 0.2748 0.2204; 0.6718 0.1847 0.4577; 0.8236 0.4215 0.3873; 0.6727 0.0087 0.7062; 0.8451 0.2537 0.7210; 0.6747 0.1982 0.9842; 0.8317 0.4276 0.0561; 0.6368 0.5536 0.2263; 0.7731 0.7235 0.2193; 0.6644 0.6667 0.4928; 0.8352 0.9173 0.4521; 0.6954 0.5008 0.7109; 0.8338 0.7577 0.7215; 0.6609 0.6631 0.9489; 0.8474 0.9094 0.9881"}}, "run_times": ["one route's r²SCAN+rVV10 relaxations and elastic bands in our DFT code, with starts and steps from PET-MAD (96 atoms): 1,542 s on 8 vCPUs (AMD EPYC 9755).", "a search for paths with PET-MAD, and its r²SCAN+rVV10 saddles in our DFT code, 2 runs (96 atoms): 3,582 to 3,611 s each on 16 vCPUs (AMD EPYC, AMD EPYC 9755).", "r²SCAN+rVV10 single points in our DFT code, with a search for lower electronic states and Bader charges (96 atoms): 870 s on 8 vCPUs (AMD EPYC 9755).", "the phases, bands and saddle relaxed again in r²SCAN, in our DFT code, with steps from PET-MAD (96 atoms): 949 s on 8 vCPUs (AMD EPYC 9755).", "r²SCAN single points in our DFT code, with a search for lower electronic states (96 atoms): 149 s on 8 vCPUs (AMD EPYC 9755).", "the phases, bands and saddle relaxed again in PBEsol, in our DFT code, with steps from PET-MAD (96 atoms): 592 s on 8 vCPUs (AMD EPYC 9755).", "PBEsol single points in our DFT code, with a search for lower electronic states (96 atoms): 388 s on 8 vCPUs (AMD EPYC 9755).", "the phases, bands and saddle relaxed again in LDA, in our DFT code, with steps from PET-MAD (96 atoms): 660 s on 8 vCPUs (AMD EPYC 9755).", "LDA single points in our DFT code, with a search for lower electronic states (96 atoms): 270 s on 8 vCPUs (AMD EPYC 9755).", "HSE06 single points in our DFT code, with a search for lower electronic states (96 atoms): 41 s on one H100.", "r²SCAN+rVV10 single points in our DFT code, with a search for lower electronic states and Berry phases (96 atoms): 278 s on 8 vCPUs (AMD EPYC 9755).", "r²SCAN single points in our DFT code, with a search for lower electronic states and Berry phases (96 atoms): 329 s on 8 vCPUs (AMD EPYC 9755).", "PBEsol single points in our DFT code, with a search for lower electronic states and Berry phases (96 atoms): 180 s on 8 vCPUs (AMD EPYC 9755).", "LDA single points in our DFT code, with a search for lower electronic states and Berry phases (96 atoms): 199 s on 8 vCPUs (AMD EPYC 9755)."]}